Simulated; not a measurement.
{"formula": "VAl12", "space_group": "Im-3", "property": "orbital make-up of the electronic states", "method": {"name": "r²SCAN, with Löwdin's projections of the states", "program": "our DFT code", "known_error": "In our tests on 61 crystals, our DFT code and VASP agreed within 0.05 eV on a centre and 1 point on a share nine times in ten, but another choice of orbitals often changes a share by 10 to 60% of itself, and typically moves a centre by 0.1 eV, or by 0.3 for an early metal's d and 0.7 for a metal's p."}, "notes": ["Our DFT code projects the states on free atoms' orbitals, made orthogonal by Löwdin's method, and our own script averages over energy, so counts and shares are approximate.", "A shell's centre is the mean energy of the middle 80% of its filled states, over all its element's atoms, and its marks are the means around their 10% and 90% points. Its count includes its share of the bonds, so a formally empty shell has one too.", "Energies are from the Fermi level, and states are counted down to −17 eV. A shell may have gaps between its marks, so its centre is a mean and needn't be a level. Weight in a distant band can pull a mark far out, and the centre too.", "Densities of states are of both spins, and are converged to about 5%, except beside narrow peaks and in dips. Those at the Fermi level are averaged over about 0.1 eV, so beside a steep edge they take in its tail.", "The rest of the states lies in shells that aren't named, such as most elements' outer s, or in no orbital, as between the atoms. Most metals' empty p shells aren't projected on, so their neighbours' counts and shares take in part of that weight.", "The remaining notes are on the crystal's structure and ground state.", "r²SCAN can give a metal moments that are too large, or that the real one lacks, and can choose the wrong order."], "values": {"filled_shells": {"V 3d": {"electrons_per_atom": 4.2, "centre_eV": -1.6, "lower_mark_eV": -4.2, "upper_mark_eV": -0.4}, "Al 3p": {"electrons_per_atom": 2.1, "centre_eV": -3.95, "lower_mark_eV": -8.4, "upper_mark_eV": -0.7}}, "states_at_the_fermi_level_per_eV_per_atom": 0.43, "mean_states_per_eV_per_atom_in_ranges_from_the_fermi_level": {"−1.5 to 0 eV": 0.48, "−0.3 to 0 eV": 0.39, "0 to 0.3 eV": 0.39, "0 to 1.5 eV": 0.36}, "shares_at_the_fermi_level_percent": {"Al 3p": 55, "V 3d": 24, "the rest": 21}, "states_at_the_fermi_level_per_eV_per_atom_of_its_element": {"V 3d": 1.32, "Al 3p": 0.26}}, "structure": {"cell": {"a": 7.524}, "sites": [["V", "2a", 0, 0, 0], ["Al", "24g", 0, 0.1863, 0.3066]], "relaxed_in": "r²SCAN", "starting_structure": "a calculated one, made by putting other elements into a structure from the Materials Project or the Crystallography Open Database and relaxing it with the learned potential PET-OMat"}, "ground_state": {"method": "r²SCAN", "program": "our DFT code", "energy_above_hull_meV_per_atom": 35, "magnetic_order": "ferromagnetic"}, "notes_on_the_results": {"notes": ["Within 1.5 eV of the Fermi level the density of states, per eV and atom and averaged over about 0.1 eV, is highest (0.54) at −0.55 eV. Within 1.5 eV of the Fermi level it is lowest (0.26) at +0.65 eV."]}, "run_times": {"this_property": ["Our DFT code, r²SCAN single point with density of states (13 atoms, 7×7×7 k-mesh, 13×13×13 k-mesh for the density of states, spin-polarised): 20 s on 16 vCPUs (AMD EPYC)."]}}